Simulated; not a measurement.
{"formula": "SnSeS", "space_group": "C2/m", "property": "lattice thermal conductivity", "of": {"temperature_K": 300}, "method": {"name": "the phonons' Boltzmann equation with three-phonon, four-phonon and isotope scattering, and wave-like tunnelling between branches, on forces from r²SCAN+rVV10", "program": "The DFT code, phono3py 4.13 and FourPhonon 1.3, with our own scripts for the force constants", "known_error": "In our test of r²SCAN+rVV10 near 300 K on 14 crystals of layers or chains, and none of molecules, it was typically a factor of 1.4 from the measured value, and mostly too high."}, "notes": ["Se and S are ordered here on sites with like surroundings, over which a real sample may mix them at random. The conductivity is the ordered model's. Scattering by disorder is left out, so the disordered alloy's may be several times lower, above all where it mixes unlike masses.", "The conductivity is a mean over directions, for the perfect lattice as it is at 0 K, whether or not that survives to this temperature.", "The force constants were fitted to the forces in 244 randomly displaced supercells, with Born charges found by perturbation theory with r²SCAN.", "Across weak bonds the value is the least sure: in three layered crystals, other random supercells moved it by 11 to 24%, and the ratio of the best direction to the worst by up to 37%.", "The strongest bonds set the cubic forces' share, which says little of a loosely held atom.", "The carriers' medians are weighted by the heat that each mode carries, and that of the free path needn't be the product of the other two. These medians follow whichever modes still carry the heat, so more scattering can raise them.", "The carriers' speed along a direction is only its part that way, and the figures that name no direction are of the mean.", "Branches are counted from the lowest at each wavevector.", "The phonons' mesh has 2,090 wavevectors, and a listed mode's share of the heat is that of all its equivalent wavevectors together. The modes nearest Γ also stand for the longer waves that the mesh misses, so their shares, and those of the lowest frequencies, depend on the mesh.", "Tunnelling between branches is in the conductivity, and is left out of the shares of the heat and of the medians.", "The grains' walls are taken to scatter every phonon. The values by axis within one grain include tunnelling.", "Wavevectors q are in the reciprocal axes of the conventional cell.", "The values leave out spin–orbit coupling."], "caution": "The crystal's structure or ground state is in some doubt; see the notes after the results.", "structure": {"cell": {"a": 12.623, "b": 3.747, "c": 6.472, "beta": 100.68}, "sites": [["Sn", "4i", 0.2507, 0, 0.2469], ["Se", "4i", 0.3785, 0, 0.6308], ["S", "4i", 0.1337, 0, 0.876]], "relaxed_in": "r²SCAN+rVV10", "starting_structure": "a calculated one from the Alexandria database"}, "values": {"conductivity_W_per_m_K": 8.3, "conductivity_by_axis_W_per_m_K": {"a": 1.8, "b": 12, "c": 12}, "principal_conductivities_W_per_m_K": [1.5, 12, 12], "isotopically_pure_conductivity_W_per_m_K": 8.5, "conductivity_in_100_nm_grains_W_per_m_K": 4.9, "conductivity_by_axis_within_one_100_nm_grain_W_per_m_K": {"a": 0.91, "b": 7.0, "c": 7.0}, "frequency_below_which_heat_is_carried_in_100_nm_grains_cm-1": {"50%": 68, "90%": 122}, "percent_of_heat_by_the_lowest_three_branches_in_100_nm_grains": 57, "lattice_thermal_diffusivity_mm2_per_s": 5.4, "isochoric_heat_capacity_MJ_per_m3_K": 1.55, "heat_carriers": {"median_free_path_nm": 54, "median_speed_km_per_s": 2.6, "median_lifetime_ps": 20, "percent_of_heat_capacity_that_carries_half_the_heat": 2.1}, "heat_carriers_along_the_best_direction": {"median_speed_km_per_s": 2.3, "median_lifetime_ps": 19, "percent_of_heat_capacity_that_carries_half_the_heat": 1.1}, "heat_carriers_along_the_worst_direction": {"median_speed_km_per_s": 1.3, "median_lifetime_ps": 83, "percent_of_heat_capacity_that_carries_half_the_heat": 0.14}, "frequency_below_which_heat_is_carried_cm-1": {"50%": 46, "90%": 110}, "percent_of_heat_by_frequency_cm-1": {"0 to 20": 10, "20 to 40": 33, "40 to 60": 18, "60 to 80": 11, "80 to 100": 13, "100 to 120": 8, "120 to 140": 3, "over 140": 4}, "percent_of_heat_by_branch": {"1": 17, "2": 20, "3": 33, "4": 15, "5": 9, "6": 2, "7 to 18": 4}, "modes_that_carry_the_most_heat": [{"branch": 3, "at": "q = (1/5, 1/19, 0)", "equivalent_wavevectors": 4, "frequency_cm-1": 24, "speed_km_per_s": 4.5, "lifetime_ps": 100, "percent_of_heat": 2.3}, {"branch": 3, "at": "q = (0, 1/19, 0)", "equivalent_wavevectors": 2, "frequency_cm-1": 23, "speed_km_per_s": 4.7, "lifetime_ps": 150, "percent_of_heat": 2.0}, {"branch": 3, "at": "q = (0, 0, 1/11)", "equivalent_wavevectors": 2, "frequency_cm-1": 23, "speed_km_per_s": 4.8, "lifetime_ps": 140, "percent_of_heat": 1.9}, {"branch": 3, "at": "q = (1/5, 0, −1/11)", "equivalent_wavevectors": 2, "frequency_cm-1": 24, "speed_km_per_s": 4.7, "lifetime_ps": 110, "percent_of_heat": 1.6}, {"branch": 3, "at": "q = (0, 1/19, 1/11)", "equivalent_wavevectors": 4, "frequency_cm-1": 32, "speed_km_per_s": 4.7, "lifetime_ps": 61, "percent_of_heat": 1.4}, {"branch": 3, "at": "q = (1/5, 1/19, −1/11)", "equivalent_wavevectors": 4, "frequency_cm-1": 32, "speed_km_per_s": 4.6, "lifetime_ps": 57, "percent_of_heat": 1.3}, {"branch": 3, "at": "q = (1/5, 0, 1/11)", "equivalent_wavevectors": 2, "frequency_cm-1": 24, "speed_km_per_s": 4.3, "lifetime_ps": 120, "percent_of_heat": 1.2}, {"branch": 2, "at": "q = (1/5, 1/19, 0)", "equivalent_wavevectors": 4, "frequency_cm-1": 15, "speed_km_per_s": 2.8, "lifetime_ps": 130, "percent_of_heat": 1.1}], "heat_capacity_weighted_anharmonic_linewidth_percent_of_frequency": 2.1, "cubic_forces_at_classical_thermal_displacements_percent_of_harmonic": 16, "four_phonon_percent_of_heat_carrying_phonons_scattering": 5, "tunnelling_percent_of_conductivity": 1}, "ground_state": {"method": "r²SCAN+rVV10", "program": "dft", "energy_above_hull_meV_per_atom": 9, "magnetic_order": "none"}, "notes_on_the_results": {"notes": ["The direction of the lowest principal value lies along the normal to b and c.", "The conductivity would be 6% higher without four-phonon scattering, and 8% lower in the relaxation-time approximation.", "Our own correction for the longest sound waves, which phono3py's mesh samples poorly, gives 8% of the conductivity.", "By the fitted force constants, the lowest optical mode at Γ is 71 cm⁻¹, with 73% of its kinetic energy on Sn and 22% on Se; and the lowest mode of the waves that double the cell, at the zone-boundary point q = (1, 0, 0), is 19 cm⁻¹, moving the atoms mostly along c, with 53% of its kinetic energy on Sn, 33% on Se and 14% on S. Under 40 cm⁻¹ the fit can be off by tens of cm⁻¹, and can hide a weak instability. A mode can be low because its atoms are heavy, so these shares needn't show which atom is held most loosely.", "A separate calculation of its harmonic spectrum, by frozen waves, found no imaginary mode at its own wavevectors.", "The remaining notes are on the crystal's structure and ground state.", "At its size, the gap in r²SCAN+rVV10 is typically 20 to 40% too narrow, by our tests, and can be under half the real one."]}, "run_times": {"this_property": ["Drawing of randomly displaced supercells: 2 s on 4 vCPUs (AMD EPYC).", "r²SCAN+rVV10 single point, 96 runs: from 6 s (30 atoms, 9 k-points) to 20 s (30 atoms, 32 k-points) on 16 vCPUs, summing to 16 min.", "r²SCAN+rVV10 single point, 152 runs: from 9 s (18 atoms, 12 k-points) to 24 s (30 atoms, 2×2×2 k-mesh) on 4 vCPUs (AMD EPYC), summing to 40 min.", "r²SCAN DFPT permittivity and Born charges with their ground state (6 atoms, 160 k-points, further k-points of its own for the field's response): 44 s on 16 vCPUs (Intel Xeon).", "phono3py and FourPhonon, phonon Boltzmann transport with three-phonon scattering and randomly sampled four-phonon processes, after a fit of force constants to given forces (6 atoms, 2,090 three-phonon q-points): 5.3 min on 16 vCPUs (AMD EPYC).", "Together these used 8.6 vCPU-hours."]}}